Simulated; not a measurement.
{"formula": "Ba3GaN3", "space_group": "P6_3/m", "property": "refractive index and optical absorption", "method": {"name": "r²SCAN by independent particles, moved to HSE06's gap, without excitons, local fields, phonons or spin–orbit coupling", "program": "dft", "known_error": "In our tests on 54 crystals with direct gaps over 1.2 eV, it missed the refractive index measured below the gap by 3% on average, while Abbe numbers were about a quarter too high, and absorption near the edge was often only half the measured."}, "notes": ["The onsets share the error of HSE06's gap. In our tests on 150 semiconductors to which it gave 1 to 4 eV, HSE06 missed the measured gap by 0.3 eV on average, and was up to about 1 eV too narrow in ionic ones."], "values": {"refractive_index_at_long_wavelengths": 2.55, "electronic_permittivity": 6.51, "refractive_index_at_589_nm": 2.97, "refractive_index_at_589_nm_by_polarisation": {"across c": 3.24, "along c": 2.39}, "birefringence_at_long_wavelengths": 0.497, "birefringence_at_589_nm": 0.846, "abbe_number": null, "onset_of_direct_absorption_at_1_per_μm_eV": 1.61, "onset_above_band_gap_eV": 0.44, "onset_of_direct_absorption_at_10_per_μm_eV": 2.18, "direct_absorption_at_589_nm_per_μm": 8.2, "efficiency_of_an_ideal_solar_cell_0.5_μm_thick_by_direct_absorption_percent": 20.2}, "structure": {"cell": {"a": 8.013, "c": 5.764}, "sites": [["Ba", "6h", 0.3615, 0.0691, 0.25], ["Ga", "2c", "1/3", "2/3", 0.25], ["N", "6h", 0.1085, 0.6914, 0.25]], "relaxed_in": "r²SCAN", "starting_structure": "a calculated one from the Materials Project"}, "ground_state": {"method": "r²SCAN", "program": "dft", "energy_above_hull_meV_per_atom": 0, "magnetic_order": "none"}, "notes_on_the_results": {"notes": ["Every transition is moved up by 0.55 eV, which makes the least direct gap 1.28 eV, as in HSE06. The band gap in HSE06 is 1.17 eV, and without phonons nothing is absorbed between the two.", "The transition across r²SCAN's least direct gap, at Γ, is forbidden or nearly so: its Kane energy 2|p|²/m is under 0.01 eV. The first transition at that point whose mean Kane energy is 1 eV or more lies 0.34 eV higher.", "Direct absorption that is under 1 per μm, but can still matter in a thick piece, begins at the least direct gap of 1.28 eV.", "Some polarisation reaches 1 per μm at 1.61 eV, and at 2.27 eV all of them do, a spread of 0.67 eV. By axis, it is first reached at 1.61 eV across c and 2.27 eV along c.", "Up to 8 eV, the mean ε₂, smoothed, has peaks of 6.3 at 3.3 eV, 5.3 at 4.8 eV and 6.2 at 7.2 eV.", "Light of 589 nm lies above the direct gap, so the index there is the real part of a complex one, which we haven't tested and which can change fast with the wavelength. The mean index doesn't rise from 656 nm to 486, where it is 2.92 and 2.84, so it has no Abbe number.", "Sunlight (AM1.5G) offers 41.2 mA/cm² above the band gap of 1.17 eV, of which a film 500 nm thick on a mirror, with no reflection at its front, absorbs 25.3 by direct transitions. With only the radiative loss of a perfect absorber with that gap, a film's efficiency would be 20.2%.", "The remaining notes are on the crystal's structure and ground state.", "At its size, the gap in r²SCAN is typically 20 to 40% too narrow, by our tests, and can be under half the real one."]}, "run_times": {"this_property": ["HSE06 single point with band energies (14 atoms, 80 k-points, bands at 3 k-points): 43 s on 16 vCPUs (AMD EPYC).", "r²SCAN single point with independent-particle optics, 2 runs (14 atoms, 150 k-points): 24 s (1 k-point for the optics, 51 empty bands) and 14 min (90 empty bands) on 4 vCPUs (AMD EPYC).", "Together these used 68 vCPU-minutes."]}}